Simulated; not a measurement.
{"material": "amorphous Ge₃₃S₃₇Se₃₀", "family": "infrared chalcogenide glasses", "design": {"base": "S", "second": "Se", "second_percent": 30, "third": "Ge", "third_percent": 33, "fourth": null, "fourth_percent": 0}, "nominal_atomic_percent": {"Ge": 33.0, "S": 37.0, "Se": 30.0}, "method": "A learned potential (a NEP) cooled 6 melts of about 100 atoms (starting temperature 1200 K) at 0.7 K/ps, under 0.3 GPa, and another, PET-MAD, annealed them. r²SCAN+rVV10 then relaxed each glass's atoms and volume at 0 K. The melts were cooled under a load, which was chosen to bring six trial glasses near their measured densities. So fast a quench leaves more disorder than a real glass has, and the composition may really crystallise or unmix. VASP then calculated the cells in r²SCAN+rVV10 at one k-point, without spin. A cell counts as relaxed if no force is over 0.15 eV/Å. A learned potential proposes how the ions follow a strain or a field, and directions in which it slides are pinned. That can leave one cell's modulus a fifth too high. The moduli are Voigt's averages, an upper bound. Neighbours are counted within 0.4 Å of the sum of their covalent radii but not across four-membered rings, and their means are over the atoms. The mean bond length averages each kind of bond's median. The formation energy is from the elements' crystals and molecules, whose runs had their own cutoff and k-meshes, with no correction. The electrons' responses are plain r²SCAN's. The spectrum is of independent electrons on a finer mesh, with the empty bands raised by HSE06's shift. Tauc's line is fitted where α is 100,000 to 400,000 per cm. The index is at 1550 nm, from that spectrum alone. The index leaves out the defects' absorption, below the Tauc gap or under 0.25 eV in r²SCAN. A nearly gapless cell's index can be a fifth from the others'.", "check_against_measurements": {"summary": "Against measurements on chalcogenide films and glasses, this method's mean error, and its root-mean-square error in a change, were: density 3% low and 4% (32 cases, and 1 with no value); Young's modulus 14% low and 20% (32 cases); index 7% high and 11% (18 cases); dielectric constant κ 4% high and 24% (8 cases, and 2 with no value); Tauc gap 22% low and 29% (27 cases). Over amorphous materials of all sorts, they were 1% high and 2% for 50 bond lengths, and 1% high and 13% for 53 coordination numbers. Between like materials the Tauc gap did no better than predicting no change. There were too few cases to judge dielectric constant κ. No formation energy or thermal conductivity was compared.", "properties": {"density": {"bar": "met", "least_change_taken_as_resolved": "10%"}, "Young's modulus": {"bar": "missed, with an error in a change of 20%, against a bar of 13% and 44% for predicting no change", "least_change_taken_as_resolved": "22%"}, "refractive index": {"bar": "missed, with an error in a change of 11%, against a bar of 3.5% and 22% for predicting no change", "least_change_taken_as_resolved": "13%"}, "mean bond length": {"bar": "missed, with an error in a change of 2.7% among films, against a bar of 2% and 22% for predicting no change", "least_change_taken_as_resolved": "4%"}, "mean coordination number": {"bar": "missed, with an error in a change of 13% (15% among films), against a bar of 10% and 69% for predicting no change", "least_change_taken_as_resolved": "17%"}}, "failed": {"Tauc gap, between like materials": "an error in a change of 29%, against a bar of 9% and 24% for predicting no change"}}, "remarks": ["Tauc's line is fitted to the cells' mean r²SCAN spectrum of independent electrons, raised by that much, where α is 100,000 to 400,000 cm⁻¹."], "density_g_per_cm3": {"mean": 3.381, "standard_error": 0.045, "cells": 6}, "youngs_modulus_gpa": {"mean": 16.582, "standard_error": 1.257, "cells": 6}, "refractive_index": {"mean": 2.255, "standard_error": 0.032, "cells": 4}, "static_dielectric_constant": {"mean": 7.19, "standard_error": 0.33, "cells": 4}, "tauc_gap_ev": {"mean": 1.877, "standard_error": 0.069, "cells": 4}, "mean_coordination": {"mean": 2.657, "standard_error": 0.006, "cells": 6}, "mean_bond_length_angstrom": {"mean": 2.299, "standard_error": 0.001, "cells": 6}, "formation_energy_ev_per_atom": {"mean": -0.249, "standard_error": 0.003, "cells": 6}, "reuss_lower_bound_on_youngs_modulus_gpa": 14.376, "neighbours": {"Ge": {"Ge": {"number": 0.02, "median_distance_angstrom": 2.498}, "S": {"number": 2.202, "median_distance_angstrom": 2.24}, "Se": {"number": 1.732, "median_distance_angstrom": 2.374}}, "S": {"Ge": {"number": 1.964, "median_distance_angstrom": 2.24}, "Se": {"number": 0.054, "median_distance_angstrom": 2.217}}, "Se": {"Ge": {"number": 1.906, "median_distance_angstrom": 2.374}, "S": {"number": 0.067, "median_distance_angstrom": 2.217}, "Se": {"number": 0.044, "median_distance_angstrom": 2.33}}}, "spectrum": {"note": "Near and below the gap it includes the defect states that so fast a quench leaves.", "photon_energy_ev": [0.9, 1.4, 1.9, 2.4, 2.9, 3.4, 3.9, 4.4, 4.9], "epsilon_2": [0.0, 0.0, 0.139, 0.549, 1.302, 2.721, 3.725, 4.139, 4.493]}, "notes_on_the_results": {"remarks": ["HSE06's highest filled and lowest empty levels at Γ, which may be a defect's, lie 2.25, 1.54, 1.63, 1.60 eV apart in the cells. It puts the six levels on each side of the gap 0.63 eV further apart, on average, than r²SCAN does.", "The cells' own indices are 2.196, 2.307, 2.315, 2.201, and those cells' mean density is 3.414 g/cm³."]}, "run_times": ["melt and quench on a learned NEP in LAMMPS, and an anneal on PET-MAD-S 1.6, 6 runs (100 atoms): 720 to 1,235 s each on 4 vCPUs (AMD EPYC, Intel Xeon).", "r²SCAN+rVV10 relaxation in VASP, 6 runs (100 atoms): 229 to 3,378 s each on 16 vCPUs (AMD EPYC, Intel Xeon).", "r²SCAN response to a field in VASP, 4 runs (100 atoms): 1,514 to 2,104 s each on 16 vCPUs (AMD EPYC).", "r²SCAN+rVV10 force constants in VASP, 4 runs (100 atoms): 497 to 1,105 s each on 16 vCPUs (AMD EPYC, Intel Xeon).", "r²SCAN+rVV10 elastic constants in VASP, 6 runs (100 atoms): 899 to 1,704 s each on 16 vCPUs (AMD EPYC).", "HSE06 levels in VASP, 4 runs (100 atoms): 143 to 253 s each on 16 vCPUs (AMD EPYC, Intel Xeon).", "r²SCAN optical spectrum in VASP, 4 runs (100 atoms): 354 to 770 s each on 16 vCPUs (AMD EPYC, Intel Xeon)."]}